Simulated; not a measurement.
{"formula": "MgMnAsO6", "space_group": "P-31c", "property": "phonon spectrum", "method": {"name": "harmonic phonons by finite displacements in r²SCAN+U", "program": "The DFT code for the forces and phonopy 4.13 for the interpolation, with our own scripts for the force constants and sums", "known_error": "In our tests on crystals that r²SCAN makes magnetic metals, the highest optical frequency at Γ, without any longitudinal shift, was typically 4% from the measured one and at worst 19% (12 crystals), but it gave a stable ferromagnet (hcp Co) a large imaginary mode in two programs."}, "notes": ["The force constants are from frozen waves at 4 distinct wavevectors, on a superlattice that is at least 9 Å across.", "The electrons are smeared by 0.15 eV, which weakens any anomaly that comes from the Fermi surface.", "On a superlattice under 10 Å across the displacements may be off by 5% or more, since it has few of the long waves on which they rest.", "The sums over the modes are given whether or not the crystal survives to each temperature, and leave out anharmonicity, thermal expansion, the electrons' part and the spins' part.", "The k-points can move a metal's low modes far: in our tests a denser mesh raised one by half in one metal, and made a large imaginary one real in another.", "An instability that the Fermi surface causes between the calculated wavevectors could be missed, as could a weak one to a uniform strain.", "The Debye temperature is that of a Debye spectrum with the same mean frequency, and can lie far from the usual one, which rests on the sound waves.", "The dispersion's lines are in the reciprocal axes of the conventional cell, and run from Γ up to the wave that doubles the primitive cell. A point with * is interpolated, which is least sure for the lowest branches, and can make a real mode imaginary. On a superlattice under 10 Å across, a low mode with * can be off by half or more, as one was in our test of HfVGe.", "The remaining notes are on the crystal's structure and ground state.", "r²SCAN+U can choose the wrong magnetic order, or give one to a crystal that really has none."], "caution": "Some of these results are doubtful; see the notes after them.", "structure": {"cell": {"a": 4.84, "c": 8.797}, "sites": [["Mg", "2b", 0, 0, 0], ["Mn", "2c", "1/3", "2/3", 0.25], ["As", "2d", "2/3", "1/3", 0.25], ["O", "12i", 0.0092, 0.3625, 0.6361]], "relaxed_in": "r²SCAN+U (U = 1.7 eV on Mn)", "starting_structure": "a calculated one from the Alexandria database"}, "values": {"has_imaginary_modes": false, "highest_frequency_cm-1": 713, "optical_frequencies_at_gamma_cm-1": [84, 84, 146, 196, 196, 197, 222, 262, 263, 263, 263, 286, 286, 288, 288, 319, 319, 323, 327, 327, 346, 384, 400, 400, 400, 400, 417, 500, 500, 508, 508, 513, 513, 543, 543, 553, 553, 567, 576, 576, 587, 588, 594, 636, 637, 674, 674, 690, 703, 703, 710], "frequencies_at_zone_boundary_cm-1": {"A": [55, 55, 55, 55, 106, 106, 213, 213, 228, 228, 228, 228, 263, 263, 290, 290, 290, 290, 330, 330, 330, 330, 340, 340, 398, 398, 398, 398, 403, 403, 504, 504, 504, 504, 536, 536, 536, 536, 555, 555, 555, 555, 582, 582, 590, 590, 638, 638, 691, 691, 691, 691, 701, 701], "M": [98, 127, 130, 131, 148, 180, 201, 207, 226, 231, 231, 241, 245, 247, 270, 273, 278, 290, 302, 310, 322, 330, 346, 352, 353, 372, 379, 388, 391, 420, 487, 496, 510, 510, 521, 523, 538, 545, 548, 555, 556, 572, 573, 590, 598, 601, 604, 604, 680, 680, 692, 697, 704, 707], "L": [119, 119, 130, 130, 164, 164, 211, 211, 232, 232, 237, 237, 251, 251, 269, 269, 274, 274, 311, 311, 325, 325, 348, 348, 361, 361, 370, 370, 410, 410, 491, 491, 509, 509, 532, 532, 544, 544, 547, 547, 567, 567, 579, 579, 596, 596, 606, 606, 683, 683, 694, 694, 705, 705]}, "dispersion_cm-1": {"(ζ, 0, 0)": {"ζ = 0": [0, 0, 0, 84, 84, 146, 196, 196, 197, 222, 262, 263, 263, 263, 286, 286, 288, 288, 319, 319, 323, 327, 327, 346, 384, 400, 400, 400, 400, 417, 500, 500, 508, 508, 513, 513, 543, 543, 553, 553, 567, 576, 576, 587, 588, 594, 636, 637, 674, 674, 690, 703, 703, 710], "ζ = 1/4*": [69, 82, 102, 120, 145, 154, 183, 206, 207, 214, 253, 254, 255, 257, 268, 271, 287, 290, 320, 321, 323, 338, 338, 350, 362, 377, 384, 397, 404, 408, 492, 502, 503, 511, 519, 525, 534, 544, 548, 556, 565, 570, 580, 581, 593, 601, 617, 622, 677, 677, 693, 700, 705, 707], "ζ = 1/2": [98, 127, 130, 131, 148, 180, 201, 207, 226, 231, 231, 241, 245, 247, 270, 273, 278, 290, 302, 310, 322, 330, 346, 352, 353, 372, 379, 388, 391, 420, 487, 496, 510, 510, 521, 523, 538, 545, 548, 555, 556, 572, 573, 590, 598, 601, 604, 604, 680, 680, 692, 697, 704, 707]}, "(ζ, ζ, 0)": {"ζ = 0": [0, 0, 0, 84, 84, 146, 196, 196, 197, 222, 262, 263, 263, 263, 286, 286, 288, 288, 319, 319, 323, 327, 327, 346, 384, 400, 400, 400, 400, 417, 500, 500, 508, 508, 513, 513, 543, 543, 553, 553, 567, 576, 576, 587, 588, 594, 636, 637, 674, 674, 690, 703, 703, 710], "ζ = 1/3*": [141, 141, 141, 144, 158, 158, 199, 199, 220, 220, 220, 240, 240, 247, 263, 274, 283, 283, 310, 310, 327, 327, 340, 360, 360, 376, 376, 377, 392, 424, 488, 500, 500, 502, 518, 532, 532, 538, 547, 557, 557, 580, 580, 594, 594, 600, 603, 603, 680, 684, 684, 699, 699, 709], "ζ = 1/2": [98, 127, 130, 131, 148, 180, 201, 207, 226, 231, 231, 241, 245, 247, 270, 273, 278, 290, 302, 310, 322, 330, 346, 352, 353, 372, 379, 388, 391, 420, 487, 496, 510, 510, 521, 523, 538, 545, 548, 555, 556, 572, 573, 590, 598, 601, 604, 604, 680, 680, 692, 697, 704, 707]}, "(0, 0, ζ)": {"ζ = 0": [0, 0, 0, 84, 84, 146, 196, 196, 197, 222, 262, 263, 263, 263, 286, 286, 288, 288, 319, 319, 323, 327, 327, 346, 384, 400, 400, 400, 400, 417, 500, 500, 508, 508, 513, 513, 543, 543, 553, 553, 567, 576, 576, 587, 588, 594, 636, 637, 674, 674, 690, 703, 703, 710], "ζ = 1/4*": [30, 30, 58, 75, 75, 137, 202, 205, 205, 220, 252, 252, 262, 262, 285, 285, 294, 294, 319, 319, 330, 332, 332, 345, 390, 399, 399, 400, 400, 414, 501, 501, 507, 507, 520, 520, 543, 543, 553, 553, 568, 568, 572, 588, 589, 591, 637, 638, 680, 680, 694, 700, 700, 708], "ζ = 1/2": [55, 55, 55, 55, 106, 106, 213, 213, 228, 228, 228, 228, 263, 263, 290, 290, 290, 290, 330, 330, 330, 330, 340, 340, 398, 398, 398, 398, 403, 403, 504, 504, 504, 504, 536, 536, 536, 536, 555, 555, 555, 555, 582, 582, 590, 590, 638, 638, 691, 691, 691, 691, 701, 701]}}, "density_of_states": {"bin_width_cm-1": 40, "percent_of_modes": [0, 1, 4, 4, 4, 7, 10, 7, 8, 8, 3, 0, 8, 11, 10, 4, 1, 10]}, "mean_frequency_cm-1": 409, "mean_frequency_by_element_cm-1": {"Mg": 267, "Mn": 321, "As": 245, "O": 475}, "debye_temperature_of_the_mean_frequency_K": 785, "widest_gap_cm-1": 54, "branch_groups": [{"branches": 30, "range_cm-1": [0, 433], "kinetic_energy_percent": {"O": 46, "Mg": 20, "As": 18, "Mn": 16}}, {"branches": 18, "range_cm-1": [487, 638], "kinetic_energy_percent": {"O": 90}}, {"branches": 6, "range_cm-1": [674, 713], "kinetic_energy_percent": {"O": 97}}], "zero_point_energy_meV_per_atom": 76.1, "vibrational_free_energy_meV_per_atom": {"50 K": 76, "100 K": 75, "200 K": 69, "298 K": 57, "600 K": -15, "1000 K": -165}, "vibrational_entropy_J_per_K_mol_atoms": {"50 K": 0.5, "100 K": 2.7, "200 K": 8.9, "298 K": 15.2, "600 K": 29.7, "1000 K": 41.7}, "isochoric_heat_capacity_J_per_K_mol_atoms": {"50 K": 1.4, "100 K": 5.4, "200 K": 13.2, "298 K": 17.9, "600 K": 22.8, "1000 K": 24.1}, "isochoric_specific_heat_at_298_K_J_per_g_K": 0.643, "mean_on_site_force_constant_N_per_m": {"Mg": 110, "Mn": 405, "As": 352, "O": 238}, "rms_displacement_along_one_axis_at_298_K_Å": {"Mg": 0.079, "Mn": 0.062, "As": 0.064, "O": 0.075}, "rms_displacement_along_one_axis_at_0_K_Å": {"Mg": 0.053, "Mn": 0.036, "As": 0.035, "O": 0.053}, "rms_displacement_by_axis_at_298_K_Å": {"Mg": {"c": 0.077, "perpendicular to c": 0.08}, "Mn": {"c": 0.07, "perpendicular to c": 0.057}, "As": {"c": 0.066, "perpendicular to c": 0.064}, "O": {"c": 0.081, "perpendicular to c": 0.072}}}, "ground_state": {"method": "r²SCAN+U", "program": "dft", "energy_above_hull_meV_per_atom": 100, "magnetic_order": "ferromagnetic"}, "notes_on_the_results": {"notes": ["The zone's boundary is listed only where a wave doubles the cell. The softest mode there has 38% of its kinetic energy on As, 34% on O and 23% on Mn, and moves the atoms mostly perpendicular to c. As moves furthest.", "It's calculated as a metal, without LO–TO splitting, so if the real crystal has a gap, the top of each band of modes may be too low.", "The forces are those of its calculated ferromagnetic order at 0 K.", "The remaining notes are on the crystal's structure and ground state.", "The crystal comes out as a metal with its U, which suits insulators: a U favours moments, and an order of charges or orbitals that would open a gap can be missed."]}, "run_times": {"this_property": ["r²SCAN+U single point, 48 runs (spin-polarised): from 16 s (18 atoms, 384 k-points) to 2.6 min (36 atoms, 192 k-points) on 16 vCPUs, summing to 84 min.", "phonopy, phonon spectrum and thermal properties from given force constants (18 atoms): 3 s on 4 vCPUs (AMD EPYC).", "phonopy, phonon density of states from given force constants (18 atoms): 2 s on 4 vCPUs (AMD EPYC).", "phonopy, phonon dispersion from given force constants (18 atoms): 2 s on 4 vCPUs (AMD EPYC).", "Together these used 22 vCPU-hours."]}}